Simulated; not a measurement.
{"formula": "C12H16O3", "space_group": "P2_1", "property": "orbital make-up of the electronic states", "method": {"name": "r²SCAN+rVV10, with Löwdin's projections of the states", "program": "our DFT code", "known_error": "In our tests on 61 crystals, our DFT code and VASP agreed within 0.05 eV on a centre and 1 point on a share nine times in ten, but another choice of orbitals often changes a share by 10 to 60% of itself, and typically moves a centre by 0.1 eV, or by 0.3 for an early metal's d and 0.7 for a metal's p."}, "notes": ["Our DFT code projects the states on free atoms' orbitals, made orthogonal by Löwdin's method, and our own script averages over energy, so counts and shares are approximate.", "A shell's centre is the mean energy of the middle 80% of its filled states, over all its element's atoms, and its marks are the means around their 10% and 90% points. Its count includes its share of the bonds, so a formally empty shell has one too.", "Energies are from the valence-band top, and states are counted down to −12 eV. A shell may have gaps between its marks, so its centre is a mean and needn't be a level. Weight in a distant band can pull a mark far out, and the centre too.", "The shares of the highest filled and the lowest empty state are means over any states that are degenerate with them. Those within 0.3 eV can differ, since a flatter band nearby can outweigh that state.", "The rest of the states lies in shells that aren't named, such as most elements' outer s, or in no orbital, as between the atoms.", "The remaining notes are on the crystal's structure and ground state.", "In a crystal of molecules, the gap in r²SCAN+rVV10 was typically 35 to 45% narrower than by G₀W₀ in our tests."], "caution": "Some of these results are doubtful; see the notes after them.", "structure": {"cell": {"a": 9.943, "b": 4.896, "c": 10.713, "beta": 102.62}, "sites": [["C", "2a", 0.0487, 0, 0.1971], ["C", "2a", 0.1086, 0.8553, 0.1117], ["C", "2a", 0.1178, 0.2208, 0.2637], ["C", "2a", 0.2057, 0.7299, 0.5133], ["C", "2a", 0.2387, 0.9264, 0.093], ["C", "2a", 0.2482, 0.2902, 0.2467], ["C", "2a", 0.2516, 0.9219, 0.8639], ["C", "2a", 0.2666, 0.9111, 0.6267], ["C", "2a", 0.277, 0.7596, 0.7521], ["C", "2a", 0.2966, 0.7783, 0.9926], ["C", "2a", 0.309, 0.1428, 0.1628], ["C", "2a", 0.4129, 0.9991, 0.6201], ["H", "2a", 0.0135, 0.8462, 0.4948], ["H", "2a", 0.0517, 0.4403, 0.7879], ["H", "2a", 0.0541, 0.6846, 0.0588], ["H", "2a", 0.0709, 0.3377, 0.3288], ["H", "2a", 0.1403, 0.9629, 0.8438], ["H", "2a", 0.2032, 0.0941, 0.6266], ["H", "2a", 0.2194, 0.8271, 0.4248], ["H", "2a", 0.2596, 0.5339, 0.5238], ["H", "2a", 0.2566, 0.5694, 0.984], ["H", "2a", 0.3019, 0.4631, 0.2977], ["H", "2a", 0.3001, 0.123, 0.8649], ["H", "2a", 0.4113, 0.1977, 0.151], ["H", "2a", 0.4098, 0.1197, 0.5337], ["H", "2a", 0.4606, 0.1228, 0.7028], ["H", "2a", 0.4762, 0.8182, 0.6166], ["H", "2a", 0.4854, 0.9286, 0.0163], ["O", "2a", 0.0636, 0.672, 0.5057], ["O", "2a", 0.307, 0.5184, 0.761], ["O", "2a", 0.4431, 0.7512, 0.0263]], "relaxed_in": "r²SCAN+rVV10", "starting_structure": "a measured one from the Crystallography Open Database"}, "values": {"filled_shells": {"C 2p": {"electrons_per_atom": 2.9, "centre_eV": -4.66, "lower_mark_eV": -9.0, "upper_mark_eV": -1.0}, "H 1s": {"electrons_per_atom": 0.7, "centre_eV": -5.42, "lower_mark_eV": -10.5, "upper_mark_eV": -2.5}, "O 2p": {"electrons_per_atom": 4.7, "centre_eV": -3.78, "lower_mark_eV": -8.1, "upper_mark_eV": -0.7}}, "shares_within_0.3_eV_of_the_valence_band_top_percent": {"C 2p": 56, "O 2p": 40, "H 1s": 3, "the rest": 2}, "shares_within_0.3_eV_of_the_conduction_band_bottom_percent": {"C 2p": 64, "O 2p": 21, "H 1s": 8, "the rest": 7}, "shares_of_the_highest_filled_state_percent": {"C 2p": 65, "O 2p": 31, "H 1s": 2, "the rest": 1}, "shares_of_the_lowest_empty_state_percent": {"C 2p": 61, "O 2p": 21, "H 1s": 10, "the rest": 7}}, "ground_state": {"method": "r²SCAN+rVV10", "program": "our DFT code", "energy_above_hull_meV_per_atom": 151, "magnetic_order": "none"}, "notes_on_the_results": {"notes": ["What a shell has below the lowest energy that is counted, as in the 2s bands of N, O and F, is left out, so its count can be short. That limit may run through a band here, so the marks and centres of H 1s may depend on it.", "The remaining notes are on the crystal's structure and ground state.", "Its volume ends 6% smaller than in the measured structure from which it began. The calculation leaves out thermal and zero-point expansion."]}, "run_times": {"this_property": ["Our DFT code, r²SCAN+rVV10 single point with density of states (62 atoms, 45 k-points, 432-point k-mesh for the density of states): 91 s on 16 vCPUs (AMD EPYC)."]}}